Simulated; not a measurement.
{"formula": "CaMgRh2Ge2", "space_group": "P-3m1", "property": "relaxed structure and formation energy", "method": {"name": "r²SCAN", "program": "dft", "known_error": "On alloys and other crystals with few anions or none in our tests, it missed measured formation enthalpies by 0.05 eV per atom and volumes by 1.5% on average. Its competing phases and elements may have used any of our builds. Put on one zero, their energies agreed within 0.13 meV per atom in nine of ten, but about one magnetic run in fifty ended in another state."}, "notes": ["A learned potential took the relaxation's first steps, and DFT finished it. No distortion of lower symmetry was looked for, except any that an order of spins or orbitals brings, so the crystal may be unstable against one.", "The hull is built from a list of measured and predicted phases of these elements, in the same method. Most of those were relaxed by a learned potential and then loosely by DFT, which in a few left the potential's cell as it was.", "In our tests the cohesive energies of 22 transition metals missed by 0.4 eV per atom on average, and a compound carries its elements' errors in proportion.", "The states at the Fermi level are averaged over about 0.1 eV.", "The formation energy is relative to fcc Ca, hcp Mg, fcc Rh and diamond Ge.", "Our list of phases has no other structure of this formula, so none was compared."], "values": {"formation_energy_eV_per_atom": -0.721, "energy_above_hull_meV_per_atom": 38, "cohesive_energy_eV_per_atom": 4.46, "band_gap_eV": 0.0, "states_at_fermi_level_per_eV_per_atom": 0.52, "unenhanced_sommerfeld_coefficient_mJ_per_K2_per_mol_of_atoms": 1.23, "density_g_per_cm3": 6.31, "volume_Å3_per_atom": 18.22, "magnetic_order": "none", "dimensions_of_bonding": 3, "is_polar": false, "nearest_neighbours_Å": {"Rh–Ge": 2.5, "Mg–Rh": 2.64, "Ca–Ge": 3.12}, "neighbours": {"Ca": "6 Ge at 3.12 Å, 2 Mg at 3.47 Å and 6 Rh at 3.52 Å", "Mg": "6 Rh at 2.64 Å, 6 Ge at 2.91 Å and 2 Ca at 3.47 Å", "Rh": "4 Ge (1 at 2.50 and 3 at 2.53 Å), 3 Mg at 2.64 Å, 3 Rh at 3.11 Å and 3 Ca at 3.52 Å", "Ge": "4 Rh (1 at 2.50 and 3 at 2.53 Å), 3 Mg at 2.91 Å and 3 Ca at 3.12 Å"}, "shortest_distances_of_other_pairs_Å": {"Ge–Ge": 3.96}, "lowest_mixture_of_other_formulas": [{"formula": "CaRh2Ge2", "space_group": "I4/mmm", "share_of_atoms": 0.53, "formation_energy_eV_per_atom": -0.867, "structure_is_from": "the Materials Project"}, {"formula": "CaMgGe", "space_group": "Pnma", "share_of_atoms": 0.182, "formation_energy_eV_per_atom": -0.661, "structure_is_from": "the Materials Project"}, {"formula": "Mg2Rh3Ge", "space_group": "P-3m1", "share_of_atoms": 0.182, "formation_energy_eV_per_atom": -0.659, "structure_is_from": "OQMD"}, {"formula": "Mg3Rh2Ge2", "space_group": "Pbcm", "share_of_atoms": 0.106, "formation_energy_eV_per_atom": -0.564, "structure_is_by_analogy": true}], "energy_above_that_mixture_meV_per_atom": 38}, "structure": {"cell": {"a": 4.265, "c": 6.94}, "sites": [["Ca", "1a", 0, 0, 0], ["Mg", "1b", 0, 0, 0.5], ["Rh", "2d", "1/3", "2/3", 0.3628], ["Ge", "2d", "1/3", "2/3", 0.7236]], "relaxed_in": "r²SCAN", "before_relaxation": {"source": "a calculated one from the Alexandria database", "space_group": "P-3m1", "cell": {"a": 4.299, "c": 6.947}, "sites": [["Ca", "1a", 0, 0, 0], ["Mg", "1b", 0, 0, 0.5], ["Rh", "2d", "1/3", "2/3", 0.3603], ["Ge", "2d", "1/3", "2/3", 0.7278]]}}, "notes_on_the_results": {"notes": ["No lower state came from starting with parallel or opposed spins."]}, "run_times": {"relaxation_and_ground_state": ["The learned potential PET-MAD, first guess at the structure, which DFT may not use (6 atoms): 12 s on 4 vCPUs (AMD EPYC).", "r²SCAN single point, 10 runs: from 8 s (6 atoms, 320 k-points, light settings) to 15 s (12 atoms, 192 k-points, spin-polarised, light settings) on 4 vCPUs (AMD EPYC), summing to 1.9 min.", "r²SCAN single point, 2 runs (12 atoms, 160 k-points, spin-polarised, light settings): 10 to 11 s each on 16 vCPUs (AMD EPYC).", "r²SCAN relaxation (6 atoms, 450 k-points, 5 steps): 20 s on 4 vCPUs (AMD EPYC).", "r²SCAN single point with band energies (6 atoms, 450 k-points, bands at 231 k-points): 25 s on 4 vCPUs (AMD EPYC).", "Together these used 17 vCPU-minutes."]}}